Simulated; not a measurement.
{"formula": "La6RuIrAu2", "space_group": "P2_1/c", "property": "plasma frequency and Fermi velocity", "method": {"name": "r²SCAN", "program": "The DFT code and BoltzTraP2 26.3.1", "known_error": "In our tests on 28 metals, its plasma frequencies missed the measured ones by 13% in the median and were mostly too high, most of all in the magnets Fe and FeSn, at 1.7 and 2.6 times the measured."}, "notes": ["BoltzTraP2 interpolated the bands from 1854 irreducible k-points. The sums over the Fermi surface are at 300 K, without spin–orbit coupling. The plasma frequency is Drude's, unscreened. All electrons are taken to have one mean free path λ, which isn't calculated. Correlations that make electrons heavier are left out."], "values": {"plasma_frequency_eV": 1.8, "rms_fermi_velocity_1e5_m_per_s": 2.14, "resistivity_times_mean_free_path_1e-16_ohm_m2": 34.9, "lowest_plasma_frequency_eV": 1.76, "highest_plasma_frequency_eV": 1.84, "resistivity_times_mean_free_path_along_best_axis_1e-16_ohm_m2": 33.3, "resistivity_times_mean_free_path_along_worst_axis_1e-16_ohm_m2": 36.5}, "structure": {"cell": {"a": 7.164, "b": 7.877, "c": 12.965, "beta": 123.33}, "sites": [["La", "4e", 0.1112, 0.0365, 0.248], ["La", "4e", 0.2475, 0.6877, 0.0681], ["La", "4e", 0.3822, 0.1837, 0.0676], ["Ru", "2a", 0, 0, 0], ["Ir", "2d", 0.5, 0, 0.5], ["Au", "4e", 0.2969, 0.1034, 0.7508]], "relaxed_in": "r²SCAN", "starting_structure": "a calculated one from the Alexandria database"}, "ground_state": {"method": "r²SCAN", "program": "dft", "energy_above_hull_meV_per_atom": 29, "magnetic_order": "none"}, "notes_on_the_results": {"notes": ["The plasma frequency is 1.84 eV at 15° from a, 1.80 along b and 1.76 at 15° from the normal to the ab plane, with a root mean square of 1.80. On their own k-mesh, these sums have 0.83 states per eV and atom at the Fermi level.", "The resistivity times λ is 33.3 × 10⁻¹⁶ Ω m² at 13° from the normal to the ab plane, 35.1 along b and 36.5 at 13° from a, with a harmonic mean of 34.9."]}, "run_times": {"this_property": ["r²SCAN single point with band energies, 10 runs (20 atoms, 72 k-points): from 20 s (bands at 40 k-points) to 4.2 min (bands at 927 k-points) on 16 vCPUs, summing to 19 min.", "BoltzTraP2, band interpolation and Boltzmann transport, 5 runs (20 atoms, 12 bands): from 4 s (40 irreducible k-points) to 34 s (1,854 irreducible k-points) on 4 vCPUs (AMD EPYC), summing to 55 s.", "Together these used 5.3 vCPU-hours."]}}